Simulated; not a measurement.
{"formula": "Rb2YInI6", "space_group": "R3", "property": "lattice thermal conductivity", "of": {"temperature_K": 300}, "method": {"name": "harmonic phonons by finite displacements in r²SCAN+rVV10", "program": "Our DFT code for the forces and phonopy 4.13 for the interpolation, with our own scripts for the force constants and sums", "known_error": "In our tests of r²SCAN, 11 of 136 crystals with a measured structure had an imaginary mode, and in 7 crystals whose lowest mode was at 20i to 73i cm⁻¹, VASP's lay within 9 cm⁻¹ of it."}, "notes": ["Wavevectors q are in the reciprocal axes of the conventional cell.", "The values leave out spin–orbit coupling.", "The remaining notes are on the crystal's structure and ground state.", "The gap of a halide in r²SCAN+rVV10 is typically 25 to 35% too narrow, by our tests."], "caution": "Some of these results are doubtful; see the notes after them.", "values": {"conductivity_W_per_m_K": null}, "structure": {"cell": {"a": 8.899, "c": 20.082}, "sites": [["Rb", "3a", 0, 0, 0], ["Rb", "3a", 0, 0, 0.4837], ["Y", "3a", 0, 0, 0.7202], ["In", "3a", 0, 0, 0.2254], ["I", "9b", 0.0242, 0.4187, 0.4694], ["I", "9b", 0.084, 0.7132, 0.2984]], "relaxed_in": "r²SCAN+rVV10", "starting_structure": "a calculated one from the Alexandria database"}, "ground_state": {"method": "r²SCAN+rVV10", "program": "our DFT code", "energy_above_hull_meV_per_atom": 44, "magnetic_order": "none"}, "notes_on_the_results": {"notes": ["No conductivity was calculated, since the Boltzmann equation needs every phonon to be real.", "There are imaginary modes at 4 of the 7 wavevectors that were calculated. The lowest calculated mode is 7i cm⁻¹ at q = (1/4, 1/2, 1/2). It has 67% of its kinetic energy on I and 25% on Rb. Rb moves furthest. So the crystal would probably distort at 0 K, unless zero-point motion prevents it. Heat can make such a structure stable, which harmonic phonons can't show."]}, "run_times": {"this_property": ["Our DFT code, r²SCAN+rVV10 single point, 4 runs (10 atoms): from 24 s (4×4×4 k-mesh) to 43 s (48 k-points) on 4 vCPUs (Intel Xeon), summing to 2.4 min.", "Our DFT code, r²SCAN+rVV10 single point, 182 runs: from 12 s (10 atoms, 4×4×4 k-mesh) to 1.9 min (20 atoms, 32 k-points) on 16 vCPUs (Intel Xeon), summing to 2.5 h.", "Our DFT code, r²SCAN DFPT permittivity and Born charges with their ground state (10 atoms, 50 k-points, further k-points of its own for the field's response): 37 s on 16 vCPUs (Intel Xeon).", "phonopy, phonon spectrum and thermal properties from given force constants (10 atoms): 2 s on 4 vCPUs (Intel Xeon).", "phonopy, phonon density of states from given force constants (10 atoms): 2 s on 4 vCPUs (AMD EPYC).", "Together these used 41 vCPU-hours."]}}